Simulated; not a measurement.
{"fragment": "Al(hfac)(CH3)2", "formula": "AlC7H7O2F6", "abbreviations": {"hfac": "hexafluoroacetylacetonate, C5HO2F6"}, "face": "θ-CuAl₂(001)", "about": "Part of a network of reactions for the thermal atomic layer deposition of CuAl2 on itself. The slab was cut from the crystal at rev-vdW-DF2's lattice (a = 6.044, c = 4.870 Å), and is 7.1 Å thick, with its lowest 55% of atoms held and Al outermost. In rev-vdW-DF2 it had the lowest surface energy of 29 endings of 9 low-index faces that aren't polar, each in its smallest cell, at chemical potentials midway between those of the film's equilibria with its two neighbouring solids. In rev-vdW-DF2's tests of this slab with Cl, CO and an adatom, a finer k-mesh than the energies' moved an energy of adsorption by up to 0.07 eV (5.8%), a wider cell (where the site was the same) by 0.02 eV (1.8%), and more held layers by 0.10 eV (8.0%), where the percentages are of those energies' mean size. The film is taken to be this form of the crystal, though it may grow in another, or be amorphous.", "method": "Plane-wave PAW DFT. rev-vdW-DF2 made the structures and vibrations, from starts that learned potentials proposed, and r²SCAN+rVV10, optB88-vdW and RPBE are single points on those structures. optB88-vdW is close kin to rev-vdW-DF2, so their agreement shows little, and RPBE has no dispersion, so it binds large fragments too weakly. A star marks what is adsorbed. Each fragment is alone in its cell on a clean face, where a film that grows is crowded and rough. Energies are electronic, with no zero-point energy unless they say so. The slab is Al80Cu30, with its lowest 60 atoms held, in a cell of 1.83 nm² by 25 Å, with a dipole correction. Its k-mesh is 2×2 shifted for structures and 3×3 for energies, which are extrapolated from a Gaussian smearing of 0.2 eV. Each energy had a search for lower electronic states. rev-vdW-DF2's also tested for a magnet, and the other methods have spin only where it found one. Free molecules and solids were relaxed in rev-vdW-DF2 too, in cells and meshes of their own, and each method has one cutoff for them and the slab. Atoms count as bonded within 1.22 times the sum of their covalent radii plus 0.1 Å, and hollows of different stacking aren't told apart. Wavenumbers are with the slab held still, so by the reduced mass the stretch of a bond to one of its atoms is too low, by up to about half where that atom is much the lighter.", "search": "The learned potential PET-MAD relaxed 112 starts, which were made by docking it at random sites. It then tried 96 changes to the lowest. Another learned potential relaxed 144 more starts. DFT relaxed 4 of the proposed structures.", "known_errors": ["Against 9 binding energies of H, O and small molecules on Ru, Rh and Ir, derived from measurements, the mean absolute error was 0.33 eV (29% of the mean size) in rev-vdW-DF2, 0.49 (43%) in r²SCAN+rVV10, 0.33 (29%) in optB88-vdW and 0.29 (25%) in RPBE. In rev-vdW-DF2, all of them were too strong. RPBE's error is mostly that of NH₃ and two alkanes, which it binds too weakly or not at all. In rev-vdW-DF2, 7 differences between them of over 0.2 eV (0.61 on average) were 25% off, and 100% had the right sign. So rev-vdW-DF2 missed our pass mark (0.2 eV and 25%, with differences under 50% off and 85% right in sign). Trends between faces are barely tested. No measured case had a halogen, a precursor or a large ligand, or was on Mo or a compound.", "In all 26 whole reactions that were checked against tabulated enthalpies (of metal halides, carbonyls and RuO₄), all four methods put the way from the gaseous precursor to the film too far uphill, by a mean 1.6 to 1.9 eV a molecule (47% to 57% of the mean size). Their spread doesn't show this error, and how it's shared among the steps is unknown.", "A random 75 early fragments were searched again, about three times as hard and from another seed. In rev-vdW-DF2 that found a state over 0.1 eV lower (3% of a mean formation energy) in 6 of them, by at most 0.8 eV. The larger ones among them had had about 50 to 65 starts on PET-MAD, where later ones have 112."], "first_starts_that_became_something_else_on_PET-MAD": {"Al(CF2C(O)CHC(CF3)O)(CH3)2* + F*": 20, "Al(hfac)(CH3)* + CH3*": 12, "Al(CF2C(O)CHC(CF2)O)(CH3)2* + 2 F*": 5, "Al(CF2C(O)CHC(CF3)O)(CH3)* + CH3* + F*": 5, "others": 6}, "adsorption_energy_eV": {"reaction": "Al(hfac)(CH3)2(g) → Al(hfac)(CH3)2*", "rev-vdW-DF2": -2.5, "r²SCAN+rVV10": -2.61, "optB88-vdW": -2.75, "RPBE": -0.61, "range": "2.14 eV, 101% of their mean size (0.25 eV without RPBE)", "signs": "agree"}, "formation_energy_eV": {"reaction": "Al(solid) + 7 CH4(g) + 2 H2O(g) + 6 HF(g) → Al(hfac)(CH3)2* + 15.5 H2(g)", "rev-vdW-DF2": 6.66, "r²SCAN+rVV10": 7.35, "optB88-vdW": 5.91, "RPBE": 10.44, "range": "4.53 eV, 60% of their mean size (1.44 eV without RPBE)", "signs": "agree"}, "desorption": {"about": "Whole, by detailed balance with an ideal gas, assuming that every collision sticks with no barrier, on 15 sites a nm². It may react sooner. The adsorbate's atoms vibrate harmonically on a rigid slab, with imaginary modes and those under 50 cm⁻¹ raised to that, which understates the entropy of what is loosely bound.", "°C": [200, 300, 400], "rev-vdW-DF2_zero_point_change_on_adsorbing_eV": -0.03, "free_energy_of_adsorption_at_10_Pa_eV": {"rev-vdW-DF2": [-0.92, -0.59, -0.26], "r²SCAN+rVV10": [-1.03, -0.7, -0.38], "optB88-vdW": [-1.17, -0.84, -0.52]}, "log10_rate_constant_per_s": {"rev-vdW-DF2": [-6.1, -1.5, 1.7], "r²SCAN+rVV10": [-7.3, -2.5, 0.8], "optB88-vdW": [-8.8, -3.8, -0.2], "range": [2.7, 2.3, 1.9]}, "unbound_at_this_structure_or_too_weakly_bound_for_a_rate_in": ["RPBE"]}, "in_rev-vdW-DF2": {"bonded": "O to 1 Al (×2); C to 1 Al", "bonds_to_the_slab_Å": {"O10–Al(s)": [1.93], "C11–Al(s)": [2.21], "O15–Al(s)": [1.96]}, "own_bonds_Å": {"Al1–C2": 1.96, "Al1–C6": 1.97, "Al1–O10": 1.89, "O10–C11": 1.46, "C11–C12": 1.47, "C12–C14": 1.36, "Al1–O15": 1.94, "C14–O15": 1.39, "C14–C16": 1.51, "C16–F17": 1.36, "C16–F18": 1.36, "C16–F19": 1.36, "C11–C20": 1.52, "C20–F21": 1.36, "C20–F22": 1.36, "C20–F23": 1.36}, "bader_charge_e": -1.85, "bader_charges_e": {"Al1": 2.37, "C2": -0.71, "C6": -0.74, "O10": -1.39, "C11": 0.01, "C12": -0.04, "C14": 0.42, "O15": -1.41, "C16": 1.73, "F17": -0.61, "F18": -0.65, "F19": -0.64, "C20": 1.7, "F21": -0.64, "F22": -0.62, "F23": -0.65}, "work_function_eV": {"clean": 4.06, "with_it": 4.4}, "largest_move_of_a_slab_atom_Å": 0.49, "wavenumbers_cm-1": "38 46 49 53 57 82 85 104 112 120 133 153 156 183 190 202 206 226 259 272 285 332 352 363 404 440 465 487 499 532 558 567 579 594 608 611 615 671 682 688 707 732 766 821 850 921 997 1049 1058 1066 1080 1129 1165 1177 1203 1239 1290 1392 1403 1407 1410 1558 2894 2928 2953 2970 2983 3048 3086", "poses_and_their_eV_above_it_on_the_structures_mesh": [["O to 1 Al (×2); C to 1 Al", 0.0], ["O to 1 Al (×2); C to 1 Al", 0.2], ["Al to 3 Al and 1 Cu; C to 1 Al (×2); O to 2 Al; O to 1 Al", 0.3]], "structure_Å": "Al1 0.00 0.00 3.18; C2 0.39 -0.30 5.08; H3 -0.55 -0.59 5.59; H4 1.15 -1.04 5.34; H5 0.70 0.66 5.52; C6 -1.41 1.36 2.91; H7 -2.19 1.12 2.17; H8 -1.93 1.46 3.88; H9 -1.01 2.36 2.67; O10 -0.28 -1.54 2.12; C11 0.72 -2.59 2.25; C12 2.03 -2.08 2.69; H13 2.72 -2.82 3.11; C14 2.49 -0.80 2.61; O15 1.67 0.27 2.24; C16 3.76 -0.40 3.33; F17 3.55 -0.22 4.66; F18 4.26 0.78 2.88; F19 4.73 -1.35 3.21; C20 0.20 -3.66 3.20; F21 1.08 -4.70 3.27; F22 -0.01 -3.24 4.47; F23 -1.00 -4.17 2.78; Al(s) -0.82 -1.43 0.27; Al(s) 1.21 -3.53 0.32; Al(s) 1.58 0.72 0.34"}, "run_times": ["a search for a fragment's poses with the learned potential PET-MAD (133 atoms): 1,391 s on 16 vCPUs (AMD EPYC).", "relaxations with a learned potential, and not DFT (133 atoms): 34 s on one shared H100.", "rev-vdW-DF2 relaxation of a slab, 5 runs (110 to 133 atoms): 31 to 468 s each on 16 vCPUs (AMD EPYC).", "rev-vdW-DF2 single point on a slab, with a search for lower electronic states, 3 runs (110 to 133 atoms): 31 to 307 s each on 16 vCPUs (AMD EPYC).", "r²SCAN+rVV10 single point on a slab, with a search for lower electronic states, 2 runs (110 to 133 atoms): 165 to 315 s each on 16 vCPUs (AMD EPYC).", "optB88-vdW single point on a slab, with a search for lower electronic states, 2 runs (110 to 133 atoms): 66 to 113 s each on 16 vCPUs (AMD EPYC).", "RPBE single point on a slab, with a search for lower electronic states, 2 runs (110 to 133 atoms): 41 to 102 s each on 16 vCPUs (AMD EPYC).", "rev-vdW-DF2 force constants of an adsorbate by finite differences in the DFT code, 4 runs (133 atoms): 1,091 to 1,781 s each on 16 vCPUs (AMD EPYC, Intel Xeon)."]}